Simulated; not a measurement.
{"formula": "PdPb2", "space_group": "I4/mcm", "property": "sound speeds, the Debye temperature, and rough estimates of the thermal conductivity", "method": {"name": "Christoffel's equation for sound, starting from the crystal as relaxed in revPBE+D3", "program": "dft", "run_in": "revPBE+D3", "by_quantity": ["Debye temperature, longitudinal speed of sound, transverse speed of sound: revPBE+D3, from the elastic constants"], "in_general": "The elastic constants, from strained cells in the ground state's own method, give the speeds and the Debye temperature. Cahill's model gives the conductivity of a glass, and Slack's formula a rough one for the crystal, with no scattering calculated and the anharmonicity guessed from Poisson's ratio. In our test on 51 measured crystals, with r²SCAN's elastic constants, Slack's was typically off by a factor of 2.6, either way. The ground state's own program gives the stresses. Our own scripts fit the elastic constants to them, and apply the published formulas."}, "structure": {"cell": {"a": 6.881, "c": 5.784}, "sites": [["Pd", "4a", 0, 0, 0.25], ["Pb", "8h", 0.1611, 0.6611, 0]], "relaxed_in": "revPBE+D3", "starting_structure": "a measured one from the Crystallography Open Database"}, "values": {"longitudinal_sound_speed_of_a_polycrystal_in_km/s": 2.98, "shear_sound_speed_of_a_polycrystal_in_km/s": 1.39, "Debye_mean_of_the_sound_speeds_in_km/s": 1.56, "highest_sound_speed_in_any_direction_in_km/s": 3.13, "lowest_sound_speed_in_any_direction_in_km/s": 1.2, "acoustic_impedance_of_a_polycrystal_in_MRayl": 37.6, "Debye_temperature_from_the_elastic_constants_in_K": 164, "least_lattice_thermal_conductivity_at_300_K_by_Cahill's_model_in_W/(m_K)": 0.39, "lattice_thermal_conductivity_at_300_K_by_Slack's_formula_in_W/(m_K)": null}, "notes_on_the_results": {"notes": ["Sound, from the elastic constants by the DFT code's revPBE+D3: in a polycrystal 2.98 km/s lengthwise and 1.39 in shear, from a bulk modulus of 79.2 GPa, a shear modulus of 24.5 GPa and a density of 12.63 g/cm³. Its acoustic impedance is 37.6 MRayl.", "The three waves' speeds in km/s are 3.08, 1.48 and 1.20 along a; 3.13, 1.20 and 1.20 along c. Over all directions they range from 1.20 to 3.13.", "Debye temperature: 164 K, from a mean speed of 1.56 km/s, which is over the single crystal's directions and weights the slowest waves most.", "Cahill's model gives 0.39 W/(m K) at 300 K for the conductivity that its lattice would have as a glass, which is roughly the least that it could have.", "In revPBE+D3 it is a metal, whose electrons carry and scatter heat, so Slack's estimate is left out."]}, "run_times": {"this_calculation": ["revPBE+D3 relaxation in a fixed cell for the elastic constants, 4 runs (6 atoms, 12×12×12 k-mesh): from 12 s (3 steps) to 36 s (5 steps) on 16 vCPUs (AMD EPYC), summing to 87 s."]}}